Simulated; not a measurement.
{"series": "Ions by the loss of X from Se(OtBu)X, in the gas", "what_changes": "the ligand X", "about": "These values are gathered from the members' own records, and the series may have further members that aren't given here. A pair of members is compared in the methods that have both. The methods disagree on it if two put it in opposite orders, each by more than any stated margin, and it's otherwise too close to tell if one is within that margin. Signs are counted likewise. A percentage is null where the mean size is within the margin. Agreement between methods doesn't show that they're right.", "quantities": [{"quantity": "the threshold at 0 K of dissociative attachment, with the electron on what is lost, in eV", "methods_and_checks": ["A threshold is the least energy that an electron has to bring for the parts at rest, with no barrier or resonance calculated, and a negative one means that the step gives out energy. Single points in PySCF, in a triple-zeta basis with diffuse functions (quadruple zeta for CCSD(T)), on ωB97X-D3(BJ) structures, with a shared spin–orbit shift and, unless the value is vertical, zero-point energy. A member may never have been made. Each ion has the lowest form that any start reached. Other isomers weren't searched for, and may lie lower. Thresholds of attachment aren't checked against measurements."], "members": [{"member": "e⁻ + SeH(OtBu) → Se(OtBu) + H⁻ (X = H)", "ωB97M-V": 2.13, "PBE0-D3(BJ)": 2.26, "r²SCAN-D4": 2.17, "B2GP-PLYP-D3(BJ)": 2.31, "CCSD(T)": 2.22}, {"member": "e⁻ + SeMe(OtBu) → Se(OtBu) + CH3⁻ (X = Me)", "ωB97M-V": 2.44, "PBE0-D3(BJ)": 2.55, "r²SCAN-D4": 2.43, "B2GP-PLYP-D3(BJ)": 2.47, "CCSD(T)": 2.46}, {"member": "e⁻ + SeCl(OtBu) → Se(OtBu) + Cl⁻ (X = Cl)", "ωB97M-V": -0.96, "PBE0-D3(BJ)": -0.85, "r²SCAN-D4": -0.9, "B2GP-PLYP-D3(BJ)": -0.95, "CCSD(T)": -0.91}, {"member": "e⁻ + Se(NH2)(OtBu) → Se(OtBu) + NH2⁻ (X = NH2, amido)", "ωB97M-V": 1.87, "PBE0-D3(BJ)": 1.97, "r²SCAN-D4": 1.86, "B2GP-PLYP-D3(BJ)": 1.84, "CCSD(T)": 1.84}, {"member": "e⁻ + Se(OH)(OtBu) → Se(OtBu) + OH⁻ (X = OH, hydroxo)", "ωB97M-V": 1.13, "PBE0-D3(BJ)": 1.2, "r²SCAN-D4": 1.15, "B2GP-PLYP-D3(BJ)": 1.05, "CCSD(T)": 1.11}], "agreement": {"margin": 0.05, "all methods": {"on_each_member's_sign": {"agree": 5, "disagree": 0}, "on_each_pair's_order": {"agree": 10, "disagree": 0}}, "PBE0-D3(BJ) against ωB97M-V": {"on_each_member's_sign": {"agree": 5, "disagree": 0}, "on_each_pair's_order": {"agree": 10, "disagree": 0}, "mean_difference": 0.104, "mean_absolute_difference_as_percent_of_the_mean_size": 6.1, "mean_absolute_difference_in_changes_between_members_as_percent_of_their_mean_size": 1.7}, "r²SCAN-D4 against ωB97M-V": {"on_each_member's_sign": {"agree": 5, "disagree": 0}, "on_each_pair's_order": {"agree": 10, "disagree": 0}, "mean_difference": 0.02, "mean_absolute_difference_as_percent_of_the_mean_size": 1.6, "mean_absolute_difference_in_changes_between_members_as_percent_of_their_mean_size": 2.4}, "B2GP-PLYP-D3(BJ) against ωB97M-V": {"on_each_member's_sign": {"agree": 5, "disagree": 0}, "on_each_pair's_order": {"agree": 10, "disagree": 0}, "mean_difference": 0.022, "mean_absolute_difference_as_percent_of_the_mean_size": 3.9, "mean_absolute_difference_in_changes_between_members_as_percent_of_their_mean_size": 7.4}, "CCSD(T) against ωB97M-V": {"on_each_member's_sign": {"agree": 5, "disagree": 0}, "on_each_pair's_order": {"agree": 10, "disagree": 0}, "mean_difference": 0.022, "mean_absolute_difference_as_percent_of_the_mean_size": 2.5, "mean_absolute_difference_in_changes_between_members_as_percent_of_their_mean_size": 4.0}}}, {"quantity": "the threshold at 0 K of dissociative ionisation, in eV", "methods_and_checks": ["A threshold is the least energy that an electron has to bring for the parts at rest, with no barrier or resonance calculated, and a negative one means that the step gives out energy. Single points in PySCF, in a triple-zeta basis with diffuse functions (quadruple zeta for CCSD(T)), on ωB97X-D3(BJ) structures, with a shared spin–orbit shift and, unless the value is vertical, zero-point energy. A member may never have been made. Each ion has the lowest form that any start reached. Other isomers weren't searched for, and may lie lower. The check that follows covers only the members that are marked as within it. On 16 measured thresholds of dissociative ionisation (of halomethanes, three hydrides and three carbonyls), ωB97M-V is off by a mean of 0.25 eV (2.1%), which passes the limit of 3% that was set beforehand, as do its trends."], "members": [{"member": "e⁻ + SeH(OtBu) → Se(OtBu)⁺ + H + 2 e⁻ (X = H)", "ωB97M-V": 11.11, "PBE0-D3(BJ)": 10.99, "r²SCAN-D4": 10.92, "B2GP-PLYP-D3(BJ)": 10.94, "CCSD(T)": 11.19}, {"member": "e⁻ + SeMe(OtBu) → Se(OtBu)⁺ + CH3 + 2 e⁻ (X = Me)", "ωB97M-V": 10.71, "PBE0-D3(BJ)": 10.63, "r²SCAN-D4": 10.37, "B2GP-PLYP-D3(BJ)": 10.53, "CCSD(T)": 10.76}, {"member": "e⁻ + SeCl(OtBu) → Se(OtBu)⁺ + Cl + 2 e⁻ (X = Cl)", "ωB97M-V": 10.85, "PBE0-D3(BJ)": 10.82, "r²SCAN-D4": 10.74, "B2GP-PLYP-D3(BJ)": 10.67, "CCSD(T)": 10.86}, {"member": "e⁻ + Se(NH2)(OtBu) → Se(OtBu)⁺ + NH2 + 2 e⁻ (X = NH2, amido)", "ωB97M-V": 10.76, "PBE0-D3(BJ)": 10.66, "r²SCAN-D4": 10.46, "B2GP-PLYP-D3(BJ)": 10.6, "CCSD(T)": 10.81}, {"member": "e⁻ + Se(OH)(OtBu) → Se(OtBu)⁺ + OH + 2 e⁻ (X = OH, hydroxo)", "ωB97M-V": 11.05, "PBE0-D3(BJ)": 10.92, "r²SCAN-D4": 10.83, "B2GP-PLYP-D3(BJ)": 10.9, "CCSD(T)": 11.14}], "agreement": {"margin": 0.05, "all methods": {"on_each_member's_sign": {"agree": 5, "disagree": 0}, "on_each_pair's_order": {"agree": 7, "disagree": 0, "too_close_to_tell": 3}}, "PBE0-D3(BJ) against ωB97M-V": {"on_each_member's_sign": {"agree": 5, "disagree": 0}, "on_each_pair's_order": {"agree": 9, "disagree": 0, "too_close_to_tell": 1}, "mean_difference": -0.092, "mean_absolute_difference_as_percent_of_the_mean_size": 0.8, "mean_absolute_difference_in_changes_between_members_as_percent_of_their_mean_size": 22.0}, "r²SCAN-D4 against ωB97M-V": {"on_each_member's_sign": {"agree": 5, "disagree": 0}, "on_each_pair's_order": {"agree": 9, "disagree": 0, "too_close_to_tell": 1}, "mean_difference": -0.232, "mean_absolute_difference_as_percent_of_the_mean_size": 2.1, "mean_absolute_difference_in_changes_between_members_as_percent_of_their_mean_size": 52.3}, "B2GP-PLYP-D3(BJ) against ωB97M-V": {"on_each_member's_sign": {"agree": 5, "disagree": 0}, "on_each_pair's_order": {"agree": 8, "disagree": 0, "too_close_to_tell": 2}, "mean_difference": -0.168, "mean_absolute_difference_as_percent_of_the_mean_size": 1.5, "mean_absolute_difference_in_changes_between_members_as_percent_of_their_mean_size": 7.3}, "CCSD(T) against ωB97M-V": {"on_each_member's_sign": {"agree": 5, "disagree": 0}, "on_each_pair's_order": {"agree": 7, "disagree": 0, "too_close_to_tell": 3}, "mean_difference": 0.056, "mean_absolute_difference_as_percent_of_the_mean_size": 0.5, "mean_absolute_difference_in_changes_between_members_as_percent_of_their_mean_size": 17.4}}}, {"quantity": "the threshold at 0 K of dissociative attachment, with the electron on what remains, in eV", "methods_and_checks": ["A threshold is the least energy that an electron has to bring for the parts at rest, with no barrier or resonance calculated, and a negative one means that the step gives out energy. Single points in PySCF, in a triple-zeta basis with diffuse functions (quadruple zeta for CCSD(T)), on ωB97X-D3(BJ) structures, with a shared spin–orbit shift and, unless the value is vertical, zero-point energy. A member may never have been made. Each ion has the lowest form that any start reached. Other isomers weren't searched for, and may lie lower. Thresholds of attachment aren't checked against measurements."], "members": [{"member": "e⁻ + SeH(OtBu) → Se(OtBu)⁻ + H (X = H)", "ωB97M-V": 1.12, "PBE0-D3(BJ)": 1.13, "r²SCAN-D4": 1.15, "B2GP-PLYP-D3(BJ)": 1.1, "CCSD(T)": 1.11}, {"member": "e⁻ + SeMe(OtBu) → Se(OtBu)⁻ + CH3 (X = Me)", "ωB97M-V": 0.72, "PBE0-D3(BJ)": 0.77, "r²SCAN-D4": 0.6, "B2GP-PLYP-D3(BJ)": 0.69, "CCSD(T)": 0.68}, {"member": "e⁻ + SeCl(OtBu) → Se(OtBu)⁻ + Cl (X = Cl)", "ωB97M-V": 0.86, "PBE0-D3(BJ)": 0.96, "r²SCAN-D4": 0.97, "B2GP-PLYP-D3(BJ)": 0.83, "CCSD(T)": 0.78}, {"member": "e⁻ + Se(NH2)(OtBu) → Se(OtBu)⁻ + NH2 (X = NH2, amido)", "ωB97M-V": 0.77, "PBE0-D3(BJ)": 0.81, "r²SCAN-D4": 0.69, "B2GP-PLYP-D3(BJ)": 0.76, "CCSD(T)": 0.73}, {"member": "e⁻ + Se(OH)(OtBu) → Se(OtBu)⁻ + OH (X = OH, hydroxo)", "ωB97M-V": 1.06, "PBE0-D3(BJ)": 1.07, "r²SCAN-D4": 1.06, "B2GP-PLYP-D3(BJ)": 1.06, "CCSD(T)": 1.06}], "agreement": {"margin": 0.05, "all methods": {"on_each_member's_sign": {"agree": 5, "disagree": 0}, "on_each_pair's_order": {"agree": 7, "disagree": 0, "too_close_to_tell": 3}}, "PBE0-D3(BJ) against ωB97M-V": {"on_each_member's_sign": {"agree": 5, "disagree": 0}, "on_each_pair's_order": {"agree": 9, "disagree": 0, "too_close_to_tell": 1}, "mean_difference": 0.042, "mean_absolute_difference_as_percent_of_the_mean_size": 4.6, "mean_absolute_difference_in_changes_between_members_as_percent_of_their_mean_size": 20.2}, "r²SCAN-D4 against ωB97M-V": {"on_each_member's_sign": {"agree": 5, "disagree": 0}, "on_each_pair's_order": {"agree": 9, "disagree": 0, "too_close_to_tell": 1}, "mean_difference": -0.012, "mean_absolute_difference_as_percent_of_the_mean_size": 7.5, "mean_absolute_difference_in_changes_between_members_as_percent_of_their_mean_size": 52.3}, "B2GP-PLYP-D3(BJ) against ωB97M-V": {"on_each_member's_sign": {"agree": 5, "disagree": 0}, "on_each_pair's_order": {"agree": 8, "disagree": 0, "too_close_to_tell": 2}, "mean_difference": -0.018, "mean_absolute_difference_as_percent_of_the_mean_size": 2.0, "mean_absolute_difference_in_changes_between_members_as_percent_of_their_mean_size": 7.3}, "CCSD(T) against ωB97M-V": {"on_each_member's_sign": {"agree": 5, "disagree": 0}, "on_each_pair's_order": {"agree": 7, "disagree": 0, "too_close_to_tell": 3}, "mean_difference": -0.034, "mean_absolute_difference_as_percent_of_the_mean_size": 3.8, "mean_absolute_difference_in_changes_between_members_as_percent_of_their_mean_size": 17.4}}}]}